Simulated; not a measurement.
{"formula": "Ca6Ag2Ga", "space_group": "Fmmm", "property": "plasma frequency and Fermi velocity", "method": {"name": "r²SCAN", "program": "The DFT code and BoltzTraP2 26.3.1", "known_error": "In our tests on 28 metals, its plasma frequencies missed the measured ones by 13% in the median and were mostly too high, most of all in the magnets Fe and FeSn, at 1.7 and 2.6 times the measured."}, "notes": ["BoltzTraP2 interpolated the bands from 6422 irreducible k-points. The sums over the Fermi surface are at 300 K, without spin–orbit coupling. The plasma frequency is Drude's, unscreened. All electrons are taken to have one mean free path λ, which isn't calculated. Correlations that make electrons heavier are left out."], "values": {"plasma_frequency_eV": 2.99, "rms_fermi_velocity_1e5_m_per_s": 4.49, "resistivity_times_mean_free_path_1e-16_ohm_m2": 26.7, "lowest_plasma_frequency_eV": 2.28, "highest_plasma_frequency_eV": 4.04, "resistivity_times_mean_free_path_along_best_axis_1e-16_ohm_m2": 16.0, "resistivity_times_mean_free_path_along_worst_axis_1e-16_ohm_m2": 41.9}, "structure": {"cell": {"a": 5.259, "b": 13.308, "c": 15.756}, "sites": [["Ca", "8h", 0, 0.3668, 0], ["Ca", "16m", 0, 0.1335, 0.1658], ["Ag", "8i", 0, 0, 0.3351], ["Ga", "4a", 0, 0, 0]], "relaxed_in": "r²SCAN", "starting_structure": "a calculated one from the Alexandria database"}, "ground_state": {"method": "r²SCAN", "program": "dft", "energy_above_hull_meV_per_atom": 38, "magnetic_order": "none"}, "notes_on_the_results": {"notes": ["The plasma frequency is 4.04 eV along b, 2.30 along a and 2.28 along c, with a root mean square of 2.99. On their own k-mesh, these sums have 0.52 states per eV and atom at the Fermi level.", "The resistivity times λ is 16.0 × 10⁻¹⁶ Ω m² along b, 38.4 along c and 41.9 along a, with a harmonic mean of 26.7."]}, "run_times": {"this_property": ["r²SCAN single point with band energies, 15 runs (9 atoms, 192 k-points): from 11 s (bands at 168 k-points) to 44 s (bands at 1,606 k-points) on 16 vCPUs (AMD EPYC), summing to 6.3 min.", "BoltzTraP2, band interpolation and Boltzmann transport, 5 runs (9 atoms, 7 bands): from 3 s (70 irreducible k-points) to 39 s (2,419 irreducible k-points) on 4 vCPUs (AMD EPYC), summing to 59 s.", "BoltzTraP2, band interpolation and Boltzmann transport (9 atoms, 7 bands, 6,422 irreducible k-points): 2.3 min on 32 vCPUs (AMD EPYC).", "Together these used 3.0 vCPU-hours."]}}